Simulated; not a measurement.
{"material": "ZrO2 with Na on 6.25% of the cation sites and compensating vacancies on 4.69% of the O sites, stress-free", "wanted": "its permittivity, stiffness and piezoelectric constants", "series": ["Fluorite oxides with 2 Na on cation sites and 3 anion vacancies, in a cell of 32 formula units, stress-free: the host changes", "ZrO2 with 2 X on cation sites and 3 anion vacancies, in a cell of 32 formula units, stress-free: the element X changes"], "method": "Plane-wave PAW DFT in our DFT code, at 0 K, in a neutral periodic cell of 32 formula units, Zr30Na2O61, with a smooth cutoff centred at 570 eV (510 in HSE06). Structures were searched with the learned potential PET-MAD, and relaxed on the forces of r²SCAN+rVV10. The cations are in one fixed quasi-random arrangement. Vacancies and guest anions are on the lowest sites that a search of each stress-free phase found. The search for the tetragonal phase leans against forms in which Hf and Zr lose their eighth bond, so such a form can lie lower. The cell's edges are relaxed and its angles held, but for the monoclinic one. Values in r²SCAN, PBEsol, LDA and HSE06 are each relaxed again in that functional, on its own lattice. Gaps are between the last filled and the first empty level on four k-points that include Γ, after a search for lower electronic states. Optical permittivities and Born charges are by perturbation theory, on k-points that our DFT code refines. The ions' harmonic response, the stiffness and the Berry phases are by finite differences on the k-point (¼, ¼, ¼), and in HSE06 on those four points.", "definitions": "Permittivities are relative and at fixed strain, stiffnesses are at fixed field, and piezoelectric constants are the proper ones. All are those of one domain, with no part from moving walls, hopping defects or a change of phase. Axes 1, 2 and 3 are x, y and z, which lie along or near each cell's a, b and c. In the polar phase a is the long axis, and c points along the polarisation as counted from the fluorite structure. The tetragonal phase has a cell like the fluorite's, and its fourfold axis is that of its largest shift, which is usually a. d33f is along c, with the plane across it clamped. A mean is a third of the trace. The effective polar frequency is that at which one vibration with all the Born charges' strength would give the ions' part of the permittivity. The shifts are means along axis 3, for a field or a strain along it, and linearity is tested only there. Coordinations are Hoppe's effective ones.", "known_errors": ["Mean errors of r²SCAN+rVV10 against measurements at room temperature, with marks that were set beforehand: monoclinic and polar fluorites' static permittivity, 17% on 4 values (mark 25%); bulk yttria-stabilised zirconia's static permittivity, 21% on 4 values (mark 20%) and 44% on 1 change with doping, which misses; doped tetragonal and cubic films' static permittivity, 41% on 6 values (mark 25%), which misses; yttria-stabilised zirconia's optical permittivity, 9% on 1 value (mark 10%).", "For HfO2 and its alloys alone, the sizes were off by these amounts: static permittivity −31 to +145% (8 values).", "For ZrO2 and its alloys alone, the sizes were off by these amounts: static permittivity −11 to +27% (6 values); optical permittivity +9% (1 value).", "Laboratories differ by up to about half on these permittivities. Stiffnesses, piezoelectric constants, strained films and uncompensated vacancies weren't checked against measurements.", "Against denser k-meshes, in one or two doped cells, the semilocal permittivities, stiffnesses and e33 moved by 0.2% at most, and the shears' e by under 2%, but the one k-point splits tetragonal HfO2's two equal principal values by up to 6%.", "In 16 polar cells VASP, along our DFT code's patterns of shifts, differed on average by 2.9% in the ions' part of ε33, 3.7% in e33 and 0.6% in C33.", "In 3 doped hafnias, the standard deviation between two or three quasi-random arrangements was 0 to 2% in the monoclinic phase's mean static permittivity, 1 to 5% in the polar one's, 18 to 39% in the tetragonal one's and 7 to 43% in e33.", "In 5 doped zirconias, the standard deviation between two or three quasi-random arrangements was 0 to 1% in the monoclinic phase's mean static permittivity, 1 to 10% in the polar one's, 2 to 7% in the tetragonal one's and 3 to 32% in e33."], "doubts": ["Some of these results are doubtful; see the notes after them."], "phases": {"polar orthorhombic (Pca2₁)": {"mean_static_permittivity": {"r²SCAN+rVV10": 25.1, "r²SCAN": 25.7, "PBEsol": 26.3, "LDA": 25.9, "HSE06": 24.9}, "static_permittivity_11_22_33": {"r²SCAN+rVV10": [21.9, 25.1, 28.5], "r²SCAN": [22.4, 25.9, 28.7], "PBEsol": [23.0, 26.8, 29.3], "LDA": [21.8, 25.3, 30.4], "HSE06": [21.7, 24.9, 27.9]}, "mean_optical_permittivity": {"r²SCAN+rVV10": 4.84, "r²SCAN": 4.82, "PBEsol": 5.27, "LDA": 5.26, "HSE06": 4.48}, "e33_C_per_m2": {"r²SCAN+rVV10": -0.8, "r²SCAN": -0.63, "PBEsol": -0.72, "LDA": -0.82, "HSE06": -0.55}, "e31_C_per_m2": {"r²SCAN+rVV10": -0.6, "r²SCAN": -0.86, "PBEsol": -0.64, "LDA": 0.04, "HSE06": -0.91}, "e32_C_per_m2": {"r²SCAN+rVV10": -1.46, "r²SCAN": -1.42, "PBEsol": -1.41, "LDA": -1.45, "HSE06": -1.36}, "e15_C_per_m2": {"r²SCAN+rVV10": 0.06, "r²SCAN": 0.0, "PBEsol": 0.04, "LDA": 0.19, "HSE06": -0.01}, "e24_C_per_m2": {"r²SCAN+rVV10": 0.62, "r²SCAN": 0.6, "PBEsol": 0.62, "LDA": 0.7, "HSE06": 0.52}, "d33_pm_per_V": {"r²SCAN+rVV10": -0.9, "r²SCAN": -0.2, "PBEsol": -0.7, "LDA": -1.5, "HSE06": 0.0}, "d31_pm_per_V": {"r²SCAN+rVV10": 0.0, "r²SCAN": -1.3, "PBEsol": -0.3, "LDA": 2.6, "HSE06": -1.7}, "d32_pm_per_V": {"r²SCAN+rVV10": -4.0, "r²SCAN": -3.7, "PBEsol": -4.0, "LDA": -4.7, "HSE06": -3.4}, "d15_pm_per_V": {"r²SCAN+rVV10": 0.8, "r²SCAN": -0.1, "PBEsol": 0.5, "LDA": 2.6, "HSE06": -0.4}, "d24_pm_per_V": {"r²SCAN+rVV10": 8.8, "r²SCAN": 8.7, "PBEsol": 9.7, "LDA": 10.5, "HSE06": 7.4}, "d33f_pm_per_V": {"r²SCAN+rVV10": -2.28, "r²SCAN": -1.81, "PBEsol": -2.15, "LDA": -2.31, "HSE06": -1.53}, "C11_C22_C33_GPa": {"r²SCAN+rVV10": [329, 340, 351], "r²SCAN": [315, 338, 348], "PBEsol": [316, 326, 336], "LDA": [338, 345, 357], "HSE06": [316, 349, 358]}, "C23_C13_C12_GPa": {"r²SCAN+rVV10": [120, 107, 132], "r²SCAN": [117, 98, 122], "PBEsol": [117, 104, 127], "LDA": [127, 118, 144], "HSE06": [119, 95, 120]}, "C44_C55_C66_GPa": {"r²SCAN+rVV10": [70, 69, 93], "r²SCAN": [68, 65, 89], "PBEsol": [64, 65, 88], "LDA": [68, 69, 94], "HSE06": [70, 64, 89]}, "Hill_bulk_and_shear_moduli_GPa": {"r²SCAN+rVV10": [193, 88], "r²SCAN": [186, 86], "PBEsol": [186, 83], "LDA": [202, 87], "HSE06": [187, 88]}, "gap_eV": {"r²SCAN+rVV10": 4.02, "r²SCAN": 4.07, "PBEsol": 3.59, "LDA": 3.56, "HSE06": 5.22}, "lattice_constants_A": {"r²SCAN+rVV10": [5.246, 5.069, 5.133], "r²SCAN": [5.262, 5.081, 5.147], "PBEsol": [5.234, 5.06, 5.123], "LDA": [5.187, 5.024, 5.082], "HSE06": [5.245, 5.068, 5.132]}, "what_explains_them_in_r²SCAN+rVV10": {"volume_per_cation_site_A3": 34.12, "density_g_per_cm3": 5.716, "by_element": {"Na": {"coordination": 5.3, "bond_A": 2.35, "bader_charge_e": 0.88, "mean_born_charge_e": 1.15, "shift_against_O_pm_per_MV_per_cm": 1.11, "shift_against_O_pm_per_percent_of_strain": -1.54}, "Zr": {"coordination": 6.5, "bond_A": 2.134, "bader_charge_e": 2.68, "mean_born_charge_e": 5.28, "shift_against_O_pm_per_MV_per_cm": 1.08, "shift_against_O_pm_per_percent_of_strain": -0.72}, "O": {"coordination": 3.3, "bond_A": 2.138, "bader_charge_e": -1.35, "mean_born_charge_e": -2.64}}, "largest_shear_stress_that_the_held_shape_leaves_GPa": 0.7, "anions'_mean_polar_shift_A": 0.252, "vacancies'_and_guest_anions'_sites": [{"what": "anion vacancy", "bonded_sites": ["Na", "Zr", "Zr", "Zr"], "nearest_dopant_A": 2.3, "nearest_vacancy_A": 2.8}, {"what": "anion vacancy", "bonded_sites": ["Na", "Zr", "Zr"], "nearest_dopant_A": 2.0, "nearest_vacancy_A": 2.8}, {"what": "anion vacancy", "bonded_sites": ["Na", "Zr", "Zr"], "nearest_dopant_A": 2.0, "nearest_vacancy_A": 4.2}], "effective_polar_frequency_per_cm": 293, "ions'_part_of_the_permittivity_33": {"linear": 23.7, "between fields of ±1 MV/cm": 23.8}, "with_the_ions_clamped": {"e33_C_per_m2": 0.52, "C33_GPa": 403}, "ions'_part_of_e33_C_per_m2": {"linear": -1.32, "between strains of ±0.5%": -1.33}}}, "tetragonal (P4₂/nmc)": {"mean_static_permittivity": {"r²SCAN+rVV10": 34.6, "r²SCAN": 35.8, "PBEsol": 37.5, "LDA": 33.2, "HSE06": 31.8}, "static_permittivity's_principal_values": {"r²SCAN+rVV10": [22.6, 38.7, 42.6], "r²SCAN": [22.9, 35.9, 48.6], "PBEsol": [26.0, 41.4, 45.0], "LDA": [23.6, 34.8, 41.0], "HSE06": [23.0, 30.7, 41.6]}, "mean_optical_permittivity": {"r²SCAN+rVV10": 4.91, "r²SCAN": 4.87, "PBEsol": 5.35, "LDA": 5.36, "HSE06": 4.52}, "Hill_bulk_and_shear_moduli_GPa": {"r²SCAN+rVV10": [177, 71]}, "gap_eV": {"r²SCAN+rVV10": 4.37, "r²SCAN": 4.42, "PBEsol": 3.85, "LDA": 3.79, "HSE06": 5.6}, "lattice_constants_A": {"r²SCAN+rVV10": [5.152, 5.097, 5.096], "r²SCAN": [5.176, 5.112, 5.118], "PBEsol": [5.135, 5.087, 5.085], "LDA": [5.079, 5.045, 5.043], "HSE06": [5.158, 5.097, 5.107]}, "share_of_Hf_and_Zr_with_eight_bonds_of_those_that_vacancies_allow": {"r²SCAN+rVV10": 0.96, "r²SCAN": 0.69, "PBEsol": 0.96, "LDA": 1.0, "HSE06": 0.53}, "what_explains_them_in_r²SCAN+rVV10": {"volume_per_cation_site_A3": 33.46, "density_g_per_cm3": 5.83, "by_element": {"Na": {"coordination": 5.4, "bond_A": 2.316, "bader_charge_e": 0.88, "mean_born_charge_e": 1.12, "shift_against_O_pm_per_MV_per_cm": 1.19}, "Zr": {"coordination": 6.7, "bond_A": 2.153, "bader_charge_e": 2.69, "mean_born_charge_e": 5.36, "shift_against_O_pm_per_MV_per_cm": 1.49}, "O": {"coordination": 3.5, "bond_A": 2.158, "bader_charge_e": -1.35, "mean_born_charge_e": -2.67}}, "largest_shear_stress_that_the_held_shape_leaves_GPa": 1.0, "anions'_mean_tetragonal_shift_along_a_b_c_A": [0.21, 0.02, 0.01], "vacancies'_and_guest_anions'_sites": [{"what": "anion vacancy", "bonded_sites": ["Na", "Zr", "Zr", "Zr"], "nearest_dopant_A": 2.1, "nearest_vacancy_A": 3.6}, {"what": "anion vacancy", "bonded_sites": ["Na", "Zr", "Zr", "Zr"], "nearest_dopant_A": 2.1, "nearest_vacancy_A": 5.7}, {"what": "anion vacancy", "bonded_sites": ["Na", "Zr", "Zr", "Zr"], "nearest_dopant_A": 2.1, "nearest_vacancy_A": 3.6}], "effective_polar_frequency_per_cm": 245, "ions'_part_of_the_permittivity_33": {"linear": 36.8, "between fields of ±1 MV/cm": 37.0}}}, "monoclinic (P2₁/c)": {"mean_static_permittivity": {"r²SCAN+rVV10": 18.8, "r²SCAN": 19.3, "PBEsol": 19.7, "LDA": 18.4, "HSE06": 18.7}, "static_permittivity's_principal_values": {"r²SCAN+rVV10": [16.1, 19.6, 20.6], "r²SCAN": [16.6, 20.2, 21.0], "PBEsol": [16.9, 20.7, 21.6], "LDA": [15.7, 19.3, 20.3], "HSE06": [16.3, 19.5, 20.2]}, "mean_optical_permittivity": {"r²SCAN+rVV10": 4.67, "r²SCAN": 4.64, "PBEsol": 5.06, "LDA": 5.05, "HSE06": 4.32}, "Hill_bulk_and_shear_moduli_GPa": {"r²SCAN+rVV10": [184, 82]}, "gap_eV": {"r²SCAN+rVV10": 3.99, "r²SCAN": 4.04, "PBEsol": 3.57, "LDA": 3.53, "HSE06": 5.18}, "lattice_constants_A": {"r²SCAN+rVV10": [5.324, 5.151, 5.211], "r²SCAN": [5.343, 5.166, 5.218], "PBEsol": [5.316, 5.143, 5.202], "LDA": [5.267, 5.103, 5.166], "HSE06": [5.331, 5.159, 5.198]}, "what_explains_them_in_r²SCAN+rVV10": {"angles_deg": [90.0, 90.0, 99.1], "volume_per_cation_site_A3": 35.27, "density_g_per_cm3": 5.531, "by_element": {"Na": {"coordination": 5.3, "bond_A": 2.27, "bader_charge_e": 0.87, "mean_born_charge_e": 1.11, "shift_against_O_pm_per_MV_per_cm": 0.54}, "Zr": {"coordination": 6.5, "bond_A": 2.131, "bader_charge_e": 2.67, "mean_born_charge_e": 5.21, "shift_against_O_pm_per_MV_per_cm": 0.58}, "O": {"coordination": 3.4, "bond_A": 2.137, "bader_charge_e": -1.34, "mean_born_charge_e": -2.6}}, "largest_shear_stress_that_the_held_shape_leaves_GPa": 0.4, "vacancies'_and_guest_anions'_sites": [{"what": "anion vacancy", "bonded_sites": ["Na", "Zr", "Zr"], "nearest_dopant_A": 2.1, "nearest_vacancy_A": 4.8}, {"what": "anion vacancy", "bonded_sites": ["Na", "Zr", "Zr"], "nearest_dopant_A": 2.0, "nearest_vacancy_A": 2.9}, {"what": "anion vacancy", "bonded_sites": ["Na", "Zr", "Zr"], "nearest_dopant_A": 2.1, "nearest_vacancy_A": 2.9}], "effective_polar_frequency_per_cm": 344, "ions'_part_of_the_permittivity_33": {"linear": 14.9, "between fields of ±1 MV/cm": 15.0}}}}, "changes": {"from": "ZrO2, stress-free", "the polar phase's mean static permittivity": {"r²SCAN+rVV10": 0.1, "r²SCAN": -0.1, "PBEsol": -0.1, "LDA": 1.4, "HSE06": 0.1, "methods_agree_on_the_sign": "too close to tell"}, "the polar phase's e33, in C/m²": {"r²SCAN+rVV10": 0.86, "r²SCAN": 0.85, "PBEsol": 0.84, "LDA": 0.96, "HSE06": 0.86, "methods_agree_on_the_sign": "yes"}, "the polar phase's d33 with its plane clamped, in pm/V": {"r²SCAN+rVV10": 2.15, "r²SCAN": 2.09, "PBEsol": 2.14, "LDA": 2.45, "HSE06": 2.03, "methods_agree_on_the_sign": "yes"}, "the tetragonal phase's mean static permittivity": {"r²SCAN+rVV10": -14.1, "r²SCAN": -21.0, "PBEsol": -14.0, "LDA": -7.0, "HSE06": -20.5, "methods_agree_on_the_sign": "yes"}, "the monoclinic phase's mean static permittivity": {"r²SCAN+rVV10": -1.0, "r²SCAN": -0.8, "PBEsol": -0.9, "LDA": -1.1, "HSE06": -0.5, "methods_agree_on_the_sign": "yes"}}, "r²SCAN+rVV10_structure_of_the_polar_phase": {"cell_A": [[10.492, 0.0, 0.0], [0.0, 10.138, 0.0], [0.0, 0.0, 10.266]], "fractional_positions": {"Na": "0.9903 0.0015 0.9943; 0.7590 0.4976 0.7482", "Zr": "0.9850 0.9893 0.5003; 0.0183 0.7644 0.7461; 0.0151 0.7568 0.2469; 0.9888 0.4714 0.0148; 0.9809 0.4909 0.5059; 0.0055 0.2556 0.7508; 0.0123 0.2607 0.2728; 0.7451 0.0163 0.7167; 0.7681 0.9947 0.2451; 0.7499 0.7502 0.0100; 0.7368 0.7558 0.4961; 0.7670 0.4909 0.2541; 0.7370 0.2574 0.0035; 0.7309 0.2674 0.5029; 0.4920 0.9863 0.9964; 0.4837 0.9906 0.4975; 0.5030 0.7601 0.7389; 0.5173 0.7588 0.2471; 0.4906 0.4902 0.0038; 0.4848 0.4870 0.5051; 0.5178 0.2628 0.7559; 0.5164 0.2559 0.2517; 0.2594 0.9913 0.7565; 0.2642 0.9867 0.2508; 0.2301 0.7566 0.0001; 0.2325 0.7567 0.4981; 0.2624 0.4913 0.7491; 0.2688 0.4918 0.2499; 0.2515 0.2577 0.9897; 0.2355 0.2561 0.5023", "O": "0.8774 0.8616 0.6303; 0.8682 0.8545 0.3739; 0.8791 0.8419 0.1219; 0.8680 0.7033 0.8537; 0.8246 0.5951 0.5553; 0.9374 0.5849 0.3170; 0.8192 0.5732 0.0730; 0.8789 0.3499 0.8872; 0.8835 0.3483 0.6220; 0.8667 0.3551 0.3802; 0.8894 0.3477 0.1380; 0.9148 0.0830 0.7895; 0.8151 0.0899 0.5461; 0.9389 0.0855 0.3166; 0.8180 0.1003 0.0835; 0.6285 0.8621 0.8663; 0.6258 0.8844 0.6160; 0.6137 0.8925 0.3698; 0.6361 0.8950 0.1199; 0.5738 0.6500 0.5811; 0.6835 0.6595 0.3172; 0.5787 0.6552 0.0685; 0.6108 0.3860 0.8840; 0.6197 0.3830 0.6221; 0.6170 0.3949 0.3765; 0.6370 0.3884 0.1305; 0.6693 0.1473 0.8421; 0.5854 0.1356 0.6006; 0.6785 0.1577 0.3277; 0.5595 0.1531 0.0791; 0.3654 0.8549 0.8726; 0.3784 0.8583 0.6230; 0.3669 0.8526 0.3741; 0.3904 0.8580 0.1211; 0.4440 0.5923 0.8240; 0.3224 0.5951 0.5789; 0.4332 0.5895 0.3210; 0.3202 0.5896 0.0736; 0.3670 0.3615 0.8721; 0.3794 0.3525 0.6257; 0.3662 0.3560 0.3748; 0.3871 0.3557 0.1236; 0.4208 0.0964 0.8324; 0.3205 0.0927 0.5778; 0.4294 0.0924 0.3291; 0.3032 0.0878 0.0738; 0.1180 0.8843 0.8692; 0.1324 0.8961 0.6216; 0.1161 0.8899 0.3759; 0.1422 0.8781 0.1317; 0.1707 0.6475 0.8273; 0.0718 0.6550 0.5815; 0.1839 0.6539 0.3279; 0.0739 0.6397 0.0800; 0.1193 0.3944 0.8778; 0.1330 0.3910 0.6291; 0.1187 0.3954 0.3787; 0.1316 0.3532 0.1240; 0.1666 0.1514 0.8368; 0.0678 0.1593 0.5647; 0.1813 0.1552 0.3199"}}, "notes_on_the_results": {"doubts": ["In r²SCAN and HSE06 the tetragonal cell has distorted with the cell's own period, and only 53 to 69% of the Hf and Zr that could have eight bonds keep them. That can halve its permittivity. The other methods are in a less distorted form."]}, "run_times": ["one phase's search with PET-MAD, and its r²SCAN+rVV10 relaxations in our DFT code, 6 runs (93 atoms): 502 to 11,879 s each on 8 vCPUs (Intel Xeon).", "r²SCAN+rVV10 relaxations and responses to fields and strains, for 3 phases, in our DFT code (93 atoms): 3,980 s on 16 vCPUs (AMD EPYC 9755).", "the phases relaxed again in r²SCAN, in our DFT code, with steps from PET-MAD (93 atoms): 160 s on 8 vCPUs (AMD EPYC).", "r²SCAN relaxations and responses to fields and strains, for 3 phases, in our DFT code (93 atoms): 1,625 s on 16 vCPUs (Intel Xeon).", "the phases relaxed again in PBEsol, in our DFT code, with steps from PET-MAD (93 atoms): 211 s on 8 vCPUs (Intel Xeon).", "PBEsol relaxations and responses to fields and strains, for 3 phases, in our DFT code (93 atoms): 981 s on 16 vCPUs (AMD EPYC).", "the phases relaxed again in LDA, in our DFT code, with steps from PET-MAD (93 atoms): 134 s on 8 vCPUs (Intel Xeon).", "LDA relaxations and responses to fields and strains, for 3 phases, in our DFT code (93 atoms): 669 s on 16 vCPUs (AMD EPYC).", "HSE06 relaxations and responses to fields and strains, for 3 phases, in our DFT code (93 atoms): 392 s on one H100."]}